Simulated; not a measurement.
{"formula": "Ba2Ag3ZnSb4", "space_group": "P-4m2", "property": "Mössbauer parameters", "of": {"nucleus": "121Sb"}, "method": {"name": "r²SCAN+rVV10", "program": "dft", "known_error": "In our tests its isomer shifts missed 16 measured ones by 0.5 mm/s on average, and its quadrupole couplings missed 83 measured ones of various elements, three of them Sb's, by 10% in the median."}, "notes": ["The parameters are for atoms at rest. Velocities are for the γ ray of 37.13 keV. The coupling is eQVzz, for the ground level's tabulated quadrupole moment Q of −543 mb (Stone, IAEA, INDC(NDS)-0833, 2021). A site's number counts its element's sites in the structure's order.", "The isomer shift is against InSb, from the density at the nucleus by a straight line that is fitted to the measured shifts of 16 sites. In our tests that line put InSb itself at +0.47 mm/s, and not at zero. How well it ranks similar crystals hasn't been tested.", "Spin–orbit coupling is left out, which can move the gradients at and beside Sb. In our tests it moved some heavy elements' by next to nothing, and Bi's in Bi₂Se₃ by over half."], "values": {"sites": {"Sb1": {"isomer_shift_mm_per_s": -1.65, "quadrupole_coupling_mm_per_s": 12.07, "Vzz_1e21_V_per_m2": -27.5, "asymmetry": 0, "Vzz_axis": "along c"}, "Sb2": {"isomer_shift_mm_per_s": -1.62, "quadrupole_coupling_mm_per_s": 12.88, "Vzz_1e21_V_per_m2": -29.4, "asymmetry": 0, "Vzz_axis": "along c"}, "Sb3": {"isomer_shift_mm_per_s": 1.24, "quadrupole_coupling_mm_per_s": 4.17, "Vzz_1e21_V_per_m2": -9.51, "asymmetry": 0.61, "Vzz_axis": "at right angles to c"}}, "mean_isomer_shift_mm_per_s": -0.2}, "structure": {"cell": {"a": 4.832, "c": 11.423}, "sites": [["Ba", "2g", 0, 0.5, 0.2464], ["Ag", "1a", 0, 0, 0], ["Ag", "2g", 0, 0.5, 0.6327], ["Zn", "1b", 0.5, 0.5, 0], ["Sb", "1c", 0.5, 0.5, 0.5], ["Sb", "1d", 0, 0, 0.5], ["Sb", "2g", 0, 0.5, 0.8713]], "relaxed_in": "r²SCAN+rVV10", "starting_structure": "a calculated one from the Alexandria database"}, "ground_state": {"method": "r²SCAN+rVV10", "program": "dft", "energy_above_hull_meV_per_atom": 19, "magnetic_order": "none"}, "notes_on_the_results": {"notes": ["By Löwdin's projections, Sb1's valence shell holds 1.74 s and 3.61 p electrons, of which the p orbital along the axis of Vzz holds 1.39 electrons, and the two across it 1.11 each on average; Sb2's valence shell holds 1.74 s and 3.62 p electrons, of which the p orbital along the axis of Vzz holds 1.41 electrons, and the two across it 1.10 each on average; Sb3's valence shell holds 1.63 s and 4.17 p electrons, of which the p orbital along the axis of Vzz holds 1.42 electrons, and the two across it 1.37 each on average. These counts move charge from anions to cations, so they compare only between sites with like neighbours, and to about 0.03 electron. In our tests such counts followed large changes of a gradient, but not always those of about 10%. In a few test crystals an s electron was worth about −19 mm/s of shift, and a p electron +1."]}, "run_times": {"this_property": ["r²SCAN+rVV10 single point with electric field gradients, 2 runs (10 atoms): 20 s (726 k-points) and 30 s (1,440 k-points) on 16 vCPUs (AMD EPYC).", "r²SCAN+rVV10 single point (10 atoms, 300 k-points): 49 s on 4 vCPUs (AMD EPYC).", "Together these used 17 vCPU-minutes."]}}